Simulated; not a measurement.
{"formula": "CdInSbTe", "space_group": "R3m", "property": "point defect", "of": {"defect": "O on Sb's site"}, "method": {"name": "HSE06 supercell at one k-point, with the atoms held where r²SCAN+rVV10 left them after a search in PBEsol, and corrected for its size", "program": "VASP 6.6.1, with our DFT code for the band gap and the permittivities, and pydefect 0.10.1 for the correction", "known_error": "Twenty donors' levels were 0.13 eV from measured ones on average, but the eight deeper than 0.1 eV were 0.3 off and the worst 1.2."}, "notes": ["Only the nearest neighbours are listed, so longer bonds may be left out.", "A shallow level's depth isn't the hybrid's own, since the model takes its mass and permittivity from the study in r²SCAN.", "The remaining notes are on the crystal's structure and ground state.", "The ground state's two gaps alone don't show whether spin–orbit coupling has inverted the bands.", "Without spin–orbit coupling, a narrow gap in r²SCAN+rVV10 of a compound of Sb, Te, Hg or Tl can be too wide as well as too narrow.", "With spin–orbit coupling a gap in r²SCAN+rVV10 is usually too narrow, unless the bands are inverted, so it needn't be nearer the real one than the gap without."], "caution": "Some of these results are doubtful; see the notes after them.", "values": {"host_band_gap_eV": 0.81, "stable_charges": [1, 0], "transition_levels": [{"charges": "+1/0", "above_valence_band_eV": 0.81, "below_conduction_band_eV": 0.0, "kind": "shallow donor"}]}, "structure": {"cell": {"a": 4.605, "c": 22.666}, "sites": [["Cd", "3a", 0, 0, 0], ["In", "3a", 0, 0, 0.4961], ["Sb", "3a", 0, 0, 0.123], ["Te", "3a", 0, 0, 0.6217]], "relaxed_in": "r²SCAN+rVV10", "starting_structure": "a calculated one, made by putting other elements into a structure from the Materials Project or the Crystallography Open Database and relaxing it with the learned potential PET-OMat"}, "ground_state": {"method": "r²SCAN+rVV10", "program": "our DFT code", "energy_above_hull_meV_per_atom": 17, "magnetic_order": "none"}, "notes_on_the_results": {"notes": ["Charges from +1 to −3 were calculated, in a supercell of 48 atoms whose images lie 12.2 Å apart. There, at one mean-value k-point, away from Γ, VASP relaxed 20 defect structures with PBEsol, and then, with r²SCAN+rVV10, the best at each charge that the defect held. A relaxation stops, often at its first step in the second functional, once it is predicted to gain under 4 meV more in the first or 8 meV in the second, and that gain is counted. One that runs out of steps may have up to 50 meV left. The size correction (after Kumagai and Oba) uses a static permittivity of 13.3 to 13.8 by axis. Across a direct gap of only 0.54 eV that permittivity may be too large, and so the correction too small.", "VASP then ran HSE06 on four of the defect's structures and on the perfect cell, with the atoms held. Those are the states that were stable in r²SCAN or might become so, and the hybrid hasn't tested any other charge. The valence-band top is the perfect cell's highest level, moved by r²SCAN's step from its k-point to the true top, and the gap of 0.8 eV is HSE06's by our DFT code. These values leave out spin–orbit coupling, which narrows the ground state's gap by 0.23 eV.", "As the Fermi level rises through the gap, the defect's charge goes from +1 to 0. (+1/0) is shallow: no deeper state of its electron was found, and a hydrogen-like model with a calculated band mass of 0.068 free-electron masses binds it by under 0.01 eV. No negative state was found to be stable in the gap (though the crossing (+1/−1) lies only 0.17 eV inside the conduction band).", "Counting from the valence-band top, the study from r²SCAN+rVV10's energies, in the same gap, has (+1/0) at 0.75 eV; (0/−1) at 0.79 eV.", "At a charge of +1, it has 3 In at 2.21 Å, where Sb had 1 Cd at 2.79 Å and 3 In at 2.81 Å (of which 1 Cd is now 4.28 Å away), and lies 0.7 Å off the site, and one Cd atom has moved 0.8 Å away from the defect's site."]}, "run_times": {"this_property": ["Our DFT code, r²SCAN single point, 2 runs (4 atoms): 4 s (64 k-points) and 8 s (256 k-points) on 4 vCPUs (Intel Xeon 6975P-C).", "Our DFT code, r²SCAN single point with band energies, 3 runs (4 atoms, 196 k-points): from 5 s (bands at 3 k-points) to 24 s (bands at 98 k-points) on 4 vCPUs, summing to 34 s.", "Our DFT code, HSE06 single point (4 atoms, 108 k-points): 27 s on 16 vCPUs (AMD EPYC).", "Our DFT code, r²SCAN DFPT Γ-point phonons, permittivity and Born charges with their ground state (4 atoms, 256 k-points, further k-points of its own for the field's response): 2.1 min on 4 vCPUs (Intel Xeon 6975P-C).", "pydefect, finite-size charge corrections, 23 runs: 2 to 3 s each on 4 vCPUs (AMD EPYC), summing to 52 s.", "Its runs, timed or not, include those on the perfect crystal, and the semilocal search for the defect's structures."]}}